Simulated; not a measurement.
{"fragment": "Sc", "formula": "Sc", "covered_by": "N*, 12 in the cell, or 10.3 a nm²", "face": "Al₃Sc(111)", "about": "Part of a network of reactions for the thermal atomic layer deposition of Al3Sc on itself. The slab was cut from the crystal at rev-vdW-DF2's lattice (a = 4.094 Å), and is 7.3 Å thick, with its lowest 50% of atoms held and Al and Sc outermost. In rev-vdW-DF2 it had the lowest surface energy of 9 endings of 5 low-index faces that aren't polar, each in its smallest cell, at chemical potentials midway between those of the film's equilibria with its two neighbouring solids. In rev-vdW-DF2's tests of this slab with Cl, CO and an adatom, a finer k-mesh than the energies' moved an energy of adsorption by up to 0.03 eV (2.3%), a wider cell (where the site was the same) by 0.04 eV (2.8%), and more held layers by 0.11 eV (7.6%), where the percentages are of those energies' mean size.", "method": "Plane-wave PAW DFT in our DFT code. rev-vdW-DF2 made the structures and vibrations, from starts that learned potentials proposed, and r²SCAN+rVV10, optB88-vdW and RPBE are single points on those structures. optB88-vdW is close kin to rev-vdW-DF2, so their agreement shows little. RPBE has no dispersion, so it binds large fragments too weakly, to the slab and to each other. A star marks what is adsorbed. Energies are electronic, with no zero-point energy unless they say so. PET-MAD ran with D3 dispersion. The slab is Al48Sc16, with its lowest 32 atoms held, in a cell of 1.16 nm² by 22.5 Å, with a dipole correction. Its k-mesh is 2×2 shifted for structures and 3×3 shifted for energies, which are extrapolated from a Gaussian smearing of 0.2 eV. Each energy had a search for lower electronic states. rev-vdW-DF2's also tested for a magnet, and the other methods have spin only where it found one. In a bond or a structure the slab's atoms are marked (s) and the layer's (l), and z is from the slab's highest atom under the layer alone. Atoms count as bonded within 1.22 times the sum of their covalent radii plus 0.1 Å, and hollows of different stacking aren't told apart. Wavenumbers are with the slab held still, so by the reduced mass the stretch of a bond to one of its atoms is too low, by up to about half where that atom is much the lighter. The layer is held still too, so the stretch of a heavy atom's bond to one of its light atoms can be several times too low. The layer's copies are spectators, and whatever the equation names is added to them. Every structure has that same count, which stay whole on the slab but are arranged anew, and its energy is taken against the layer alone, as its own search arranged it, which needn't be the lowest way. What is added can squeeze the spectators into the rest of a small cell, which can cost more than on a wide face at this coverage. Only a metal atom that is added, bare or in a complex, may bond to spectators, and not if one of its ligands is their like. Any other bond to one counts as another species, and so as another step. Whether such a layer would form, or last at a process's temperature, isn't tested here.", "the_layer_alone_in_rev-vdW-DF2": {"copies_by_their_bonds": {"N to 2 Al and 1 Sc": 6, "N to 3 Al and 1 Sc": 5, "N to 3 Al and 2 Sc": 1}, "copies_under_a_slab_atom": 5, "it_rebuilds_the_face": "It moves atoms of the slab by up to about 1.2 Å."}, "known_errors": ["Against 9 binding energies of H, O and small molecules on Ru, Rh and Ir, derived from measurements, the mean absolute error was 0.33 eV (29% of the mean size) in rev-vdW-DF2, 0.49 (43%) in r²SCAN+rVV10, 0.33 (29%) in optB88-vdW and 0.29 (25%) in RPBE. In rev-vdW-DF2, all of them were too strong. RPBE's error is mostly that of NH₃ and two alkanes, which it binds too weakly or not at all. In rev-vdW-DF2, 7 differences between them of over 0.2 eV (0.61 on average) were 25% off, and 100% had the right sign. So rev-vdW-DF2 missed our pass mark (0.2 eV and 25%, with differences under 50% off and 85% right in sign). Trends between faces are barely tested. No measured case had a halogen, a precursor or a large ligand, or was on Mo or a compound.", "That check is of clean faces. Among spectators only two values were checked, water's binding among O on Ru and CO's barrier to burning among O on Rh (with 0.44 of a layer, against the measured 0.5), and the mean absolute error was 0.18 eV (20% of the mean size) in rev-vdW-DF2, 0.33 (37%) in r²SCAN+rVV10, 0.18 (21%) in optB88-vdW and 0.27 (30%) in RPBE. These are too few for a pass.", "A lower arrangement may exist. A fragment that is no step's reactant has seldom had such a start.", "Of 161 random states and tops on covered faces, a search twice as long from another seed found one lower by over 0.1 eV for 29 (18%), by 1.12 eV at most, and only a higher one for 25. It found one for 1 of the 2 that had none.", "In 14 random cases with no spin in the narrower cells, VASP's r²SCAN+rVV10 gave the saddles' heights over their two ends within 0.008 eV of this program's on average (1.0% of their mean size), and 0.04 eV at worst."], "search": "The learned potential PET-MAD relaxed 64 starts, and then 32 changes to the lowest. Some were set aside, as one of the slab's atoms left its site (25 starts). Another learned potential relaxed the lowest again. DFT relaxed 3 of the proposed structures.", "reaction": "Sc(solid) → Sc*", "its_energy_eV": {"covered": {"rev-vdW-DF2": -1.94, "r²SCAN+rVV10": -2.04, "optB88-vdW": -1.68, "RPBE": -1.71, "range": "0.36 eV, 20% of their mean size (0.36 eV without RPBE)", "signs": "agree"}, "clean": {"rev-vdW-DF2": 0.43, "r²SCAN+rVV10": 0.4, "optB88-vdW": 0.45, "RPBE": 0.41}}, "rise_from_the_clean_face_eV": {"rev-vdW-DF2": -2.37, "r²SCAN+rVV10": -2.44, "optB88-vdW": -2.13, "RPBE": -2.12, "range": "0.32 eV, 14% of their mean size (0.31 eV without RPBE)", "signs": "agree"}, "in_rev-vdW-DF2": {"bonded": "Sc to 3 Al; Sc to a spectator's N (×3)", "bonded_on_the_clean_face": "Sc to 3 Al", "bonds_to_the_slab_Å": {"Sc1–Al(s)": [2.75, 2.77, 2.79]}, "bader_charge_e": 1.67, "work_function_eV": {"the_layer_alone": 4.42, "with_it": 3.12}, "wavenumbers_cm-1": "270 283 387", "to_the_nearest_spectators_Å": ["Sc1–N(l) 1.98", "Sc1–N(l) 2.00", "Sc1–N(l) 2.02"], "structure_Å": "Sc1 0.00 0.00 1.08; Al(s) -0.04 1.78 -1.04; Al(s) 1.24 -0.78 -1.24; Al(s) -1.50 -0.72 -1.15; N(l) -0.07 -1.55 -0.15; N(l) -1.41 0.84 -0.07; N(l) 1.36 0.85 -0.15"}, "notes_on_the_results": {"doubts": ["Sc*, with the layer, moves an atom of the slab by about 1.15 Å, so it doesn't simply lie on the face as that was cut."]}, "run_times": ["a search for a fragment's layers with the learned potential PET-MAD (84 atoms): 2,096 s on 16 vCPUs (AMD EPYC).", "anneals by molecular dynamics, and relaxations with a learned potential, and not DFT (76 atoms): 122 s on one shared H100.", "relaxations with a learned potential, and not DFT, 2 runs (76 to 77 atoms): 1 to 2 s each on one shared H100.", "rev-vdW-DF2 relaxation of a slab in our DFT code, 8 runs (76 to 77 atoms): 57 to 103 s each on 16 vCPUs (AMD EPYC, Intel Xeon).", "rev-vdW-DF2 single point on a slab in our DFT code, with a search for lower electronic states, 3 runs (76 to 77 atoms): 13 to 231 s each on 16 vCPUs (AMD EPYC, Intel Xeon).", "a search for a fragment's poses with the learned potential PET-MAD (65 atoms): 49 s on 16 vCPUs (AMD EPYC).", "a search for a fragment's poses among spectators with the learned potential PET-MAD (77 atoms): 240 s on 16 vCPUs (AMD EPYC).", "r²SCAN+rVV10 single point on a slab in our DFT code, with a search for lower electronic states, 2 runs (76 to 77 atoms): 82 to 229 s each on 16 vCPUs (AMD EPYC, Intel Xeon).", "optB88-vdW single point on a slab in our DFT code, with a search for lower electronic states, 2 runs (76 to 77 atoms): 35 to 64 s each on 16 vCPUs (AMD EPYC, Intel Xeon).", "RPBE single point on a slab in our DFT code, with a search for lower electronic states, 2 runs (76 to 77 atoms): 32 s each on 16 vCPUs (AMD EPYC).", "rev-vdW-DF2 force constants of an adsorbate by finite differences in our DFT code (77 atoms): 53 s on 16 vCPUs (Intel Xeon)."]}